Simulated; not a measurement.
{"formula": "MnSiO3", "space_group": "P-1", "property": "Bader charges", "method": {"name": "r²SCAN+U (U = 1.7 eV on Mn), with Bader's analysis of the density", "program": "our DFT code", "known_error": "In our tests on over 100 crystals, our DFT code's and VASP's mean charges of an element differed by 0.01 e in the median, and by about 0.3 e at most, in perchlorates, where our DFT code's match a calculation with all the electrons."}, "notes": ["Sites are numbered by element in the order of the structure's list, and are given only where an element's atoms differ by 0.05 e or more.", "A Bader charge is not an oxidation state: in a salt it's usually smaller, and in an alloy it also counts how the atoms share the space.", "Our own script averages the atoms' charges, and gives any maximum of the density on a bond between two like atoms of a non-metal or metalloid to those atoms.", "The remaining notes are on the crystal's structure and ground state.", "In our tests on oxides of divalent Mn or Ni, the gap in r²SCAN with a U was mostly too narrow, by up to 1.8 eV.", "r²SCAN+U can choose the wrong magnetic order, or give one to a crystal that really has none."], "caution": "The crystal's structure or ground state is in some doubt; see the notes after the results.", "structure": {"cell": {"a": 6.706, "b": 7.642, "c": 11.86, "alpha": 105.6, "beta": 92.3, "gamma": 94.4}, "sites": [["Mn", "2i", 0.0285, 0.1229, 0.1467], ["Mn", "2i", 0.1296, 0.316, 0.4455], ["Mn", "2i", 0.1851, 0.5089, 0.7292], ["Mn", "2i", 0.2004, 0.6986, 0.0278], ["Mn", "2i", 0.3464, 0.9657, 0.2925], ["Si", "2i", 0.1507, 0.076, 0.6538], ["Si", "2i", 0.2456, 0.2545, 0.9091], ["Si", "2i", 0.2989, 0.5486, 0.2662], ["Si", "2i", 0.3628, 0.7404, 0.5335], ["Si", "2i", 0.4967, 0.2237, 0.1226], ["O", "2i", 0.0426, 0.0441, 0.3187], ["O", "2i", 0.0587, 0.1544, 0.9587], ["O", "2i", 0.1063, 0.2515, 0.6107], ["O", "2i", 0.11, 0.4053, 0.2689], ["O", "2i", 0.1858, 0.4511, 0.9032], ["O", "2i", 0.1954, 0.5995, 0.5658], ["O", "2i", 0.2603, 0.6961, 0.1951], ["O", "2i", 0.2664, 0.7982, 0.8704], ["O", "2i", 0.2824, 0.9449, 0.5589], ["O", "2i", 0.2984, 0.1398, 0.7765], ["O", "2i", 0.339, 0.0696, 0.1435], ["O", "2i", 0.3897, 0.6762, 0.3932], ["O", "2i", 0.4196, 0.23, 0.3997], ["O", "2i", 0.4481, 0.2587, 0.9927], ["O", "2i", 0.484, 0.4265, 0.2161]], "relaxed_in": "r²SCAN+U (U = 1.7 eV on Mn)", "starting_structure": "a measured one from the Crystallography Open Database"}, "values": {"mean_charges_e": {"Mn": 1.57, "Si": 3.32, "O": -1.63}, "charges_of_unlike_sites_e": {"O1": -1.6, "O2": -1.6, "O3": -1.6, "O4": -1.61, "O5": -1.6, "O6": -1.61, "O7": -1.58, "O8": -1.61, "O9": -1.7, "O10": -1.7, "O11": -1.6, "O12": -1.7, "O13": -1.59, "O14": -1.69, "O15": -1.69}, "mean_basin_volumes_Å3": {"Mn": 10.6, "Si": 2.8, "O": 14.9}}, "ground_state": {"method": "r²SCAN+U", "program": "our DFT code", "energy_above_hull_meV_per_atom": 0, "magnetic_order": "ferrimagnetic", "kind_of_order_is_decided_in_this_method": false}, "notes_on_the_results": {"notes": ["The remaining notes are on the crystal's structure and ground state.", "The magnetic order is undecided, since the lowest states are too close to rank with confidence.", "The gap depends on the order: in r²SCAN+U and on the same k-points, another state, with opposed spins and no net moment, has a gap that is 0.08 eV wider."]}, "run_times": {"this_property": ["Our DFT code, r²SCAN+U single point with Bader charges (50 atoms, 96 k-points, spin-polarised): 6.8 min on 16 vCPUs (AMD EPYC)."]}}